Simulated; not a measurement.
{"formula": "BaCa2Se3", "space_group": "P-3m1", "property": "orbital make-up of the electronic states", "method": {"name": "r²SCAN+rVV10, with Löwdin's projections of the states", "program": "our DFT code", "known_error": "In our tests on 61 crystals, our DFT code and VASP agreed within 0.05 eV on a centre and 1 point on a share nine times in ten, but another choice of orbitals often changes a share by 10 to 60% of itself, and typically moves a centre by 0.1 eV, or by 0.3 for an early metal's d and 0.7 for a metal's p."}, "notes": ["Our DFT code projects the states on free atoms' orbitals, made orthogonal by Löwdin's method, and our own script averages over energy, so counts and shares are approximate.", "A shell's centre is the mean energy of the middle 80% of its filled states, over all its element's atoms, and its marks are the means around their 10% and 90% points. Its count includes its share of the bonds, so a formally empty shell has one too.", "Energies are from the valence-band top, and states are counted down to −17 eV. A shell may have gaps between its marks, so its centre is a mean and needn't be a level. Weight in a distant band can pull a mark far out, and the centre too.", "The shares of the highest filled and the lowest empty state are means over any states that are degenerate with them. Those within 0.3 eV can differ, since a flatter band nearby can outweigh that state.", "The rest of the states lies in shells that aren't named, such as most elements' outer s, or in no orbital, as between the atoms. Most metals' empty p shells aren't projected on, so their neighbours' counts and shares take in part of that weight.", "The empty d shells of Ba and Ca are projected on for the shares, and not for the counts.", "The d shells of Ba and Ca are wide enough to take in part of the neighbours' states, so their weight in the filled states can be too high.", "These states are calculated without spin–orbit coupling, which would split Ba 5p and Se 4p.", "The remaining notes are on the crystal's structure and ground state.", "The gap in r²SCAN+rVV10 is typically 20 to 30% too narrow, by our tests."], "values": {"filled_shells": {"Ba 5p": {"electrons_per_atom": 6.0, "centre_eV": -12.16, "lower_mark_eV": -12.9, "upper_mark_eV": -10.9}, "Se 4p": {"electrons_per_atom": 5.4, "centre_eV": -1.34, "lower_mark_eV": -2.4, "upper_mark_eV": -0.6}}, "shares_within_0.3_eV_of_the_valence_band_top_percent": {"Se 4p": 93, "Ca 3d": 3, "Ba 5d": 2, "the rest": 2}, "shares_within_0.3_eV_of_the_conduction_band_bottom_percent": {"Ba 5d": 56, "Ca 3d": 36, "Se 4p": 4, "the rest": 4}, "shares_of_the_highest_filled_state_percent": {"Se 4p": 97, "the rest": 3}, "shares_of_the_lowest_empty_state_percent": {"Ba 5d": 56, "Ca 3d": 39, "Se 4p": 1, "the rest": 3}}, "structure": {"cell": {"a": 4.334, "c": 10.692}, "sites": [["Ba", "1a", 0, 0, 0], ["Ca", "2d", "1/3", "2/3", 0.3449], ["Se", "1b", 0, 0, 0.5], ["Se", "2d", "1/3", "2/3", 0.8091]], "relaxed_in": "r²SCAN+rVV10", "starting_structure": "a calculated one from the Open Quantum Materials Database"}, "ground_state": {"method": "r²SCAN+rVV10", "program": "our DFT code", "energy_above_hull_meV_per_atom": 37, "magnetic_order": "none"}, "notes_on_the_results": {"notes": ["The highest energy at which Ba 5p holds most of the states is −11.93 eV, and the next band begins 0.05 eV above that."]}, "run_times": {"this_property": ["Our DFT code, r²SCAN+rVV10 single point with density of states, 2 runs (6 atoms, 147 k-points, 1,350-point k-mesh for the density of states): 7 to 12 s each on 16 vCPUs (AMD EPYC).", "Of these, the runs added for the analysis of the shells (methods run: r²SCAN+rVV10) used 1.9 vCPU-minutes.", "Of these, the runs added for the analysis of the band edges (methods run: r²SCAN+rVV10) used 3.2 vCPU-minutes.", "A calculation may also rest on runs that weren't added for it."]}}